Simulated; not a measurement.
{"formula": "AgBiSe2", "space_group": "R-3m", "property": "refractive index and optical absorption", "method": {"name": "r²SCAN by independent particles, moved to HSE06's gap, without excitons, local fields, phonons or spin–orbit coupling", "program": "dft", "known_error": "In our tests on 54 crystals with direct gaps over 1.2 eV, it missed the refractive index measured below the gap by 3% on average, while Abbe numbers were about a quarter too high, and absorption near the edge was often only half the measured."}, "notes": ["If p, d or f levels of Bi form a band edge, spin–orbit coupling mixes them, which can shrink the spread between polarisations.", "The onsets share the error of HSE06's gap. In our tests on 56 compounds of Tl, Pb or Bi, HSE06 without spin–orbit coupling missed the measured gap by 0.5 eV on average, and was usually too wide.", "Coordinates of k are in the reciprocal axes of the conventional cell.", "The remaining notes are on the crystal's structure and ground state.", "A measured crystal that otherwise matches it is reported with a distortion to a lower symmetry, which the calculated one lacks.", "r²SCAN puts Cu's and Ag's filled d levels too high, so such a compound's gap is typically 0.6 to 1.1 eV too narrow, and can close.", "With spin–orbit coupling a gap in r²SCAN is usually too narrow, so it needn't be nearer the real one than the gap without."], "caution": "Some of these results are doubtful; see the notes after them.", "values": {"refractive_index_at_long_wavelengths": 4.26, "electronic_permittivity": 18.1, "refractive_index_at_589_nm": 6.05, "refractive_index_at_589_nm_by_polarisation": {"across c": 6.04, "along c": 6.08}, "birefringence_at_long_wavelengths": 0.175, "birefringence_at_589_nm": 0.041, "abbe_number": null, "onset_of_direct_absorption_at_1_per_μm_eV": 1.4, "onset_above_band_gap_eV": 0.67, "onset_of_direct_absorption_at_10_per_μm_eV": 1.83, "direct_absorption_at_589_nm_per_μm": 23, "efficiency_of_an_ideal_solar_cell_0.5_μm_thick_by_direct_absorption_percent": 11.8}, "structure": {"cell": {"a": 4.171, "c": 19.793}, "sites": [["Ag", "3a", 0, 0, 0], ["Bi", "3b", 0, 0, 0.5], ["Se", "6c", 0, 0, 0.2538]], "relaxed_in": "r²SCAN", "starting_structure": "a calculated one from the Materials Project"}, "ground_state": {"method": "r²SCAN", "program": "dft", "energy_above_hull_meV_per_atom": 0, "magnetic_order": "none"}, "notes_on_the_results": {"notes": ["Every transition is moved up by 0.21 eV, which makes the least direct gap 1.39 eV, as in HSE06. The band gap in HSE06 is 0.72 eV, and without phonons nothing is absorbed between the two.", "The transition across r²SCAN's least direct gap, at a point near k = (0.03, 0.02, 1.49), is allowed: its Kane energy 2|p|²/m is 1.2 eV, as a mean over polarisations (0.16 across c and 3.2 along c).", "Some polarisation reaches 1 per μm at 1.39 eV, and at 1.76 eV all of them do, a spread of 0.37 eV. By axis, it is first reached at 1.76 eV across c and 1.39 eV along c.", "Up to 8 eV, the mean ε₂, smoothed, has peaks of 47 at 2.6 eV and 3.0 at 6.3 eV.", "Light of 589 nm lies above the direct gap, so the index there is the real part of a complex one, which we haven't tested and which can change fast with the wavelength. The mean index doesn't rise from 656 nm to 486, where it is 6.19 and 6.10, so it has no Abbe number.", "Sunlight (AM1.5G) offers 59.4 mA/cm² above the band gap of 0.72 eV, of which a film 500 nm thick on a mirror, with no reflection at its front, absorbs 29.9. With only the radiative loss of a perfect absorber with that gap, a film's efficiency would be 11.8%. That counts only direct absorption. With so indirect a gap a real film also absorbs with a phonon's help, as silicon does, and could be far more efficient.", "Spin–orbit coupling, which is left out, narrows the least direct gap by 0.43 eV, and may move the onsets by as much. A solar cell's efficiency could be far from this one.", "The remaining notes are on the crystal's structure and ground state.", "Learned potentials relaxed some other structures of this formula and put them higher, and DFT didn't calculate them, so one may still be lower."]}, "run_times": {"this_property": ["HSE06 single point with band energies (4 atoms, 196 k-points, bands at 7 k-points): 81 s on 16 vCPUs (AMD EPYC).", "HSE06 single point (4 atoms, 196 k-points): 19 s on 16 vCPUs (Intel Xeon).", "r²SCAN single point with independent-particle optics, 2 runs (4 atoms, 392 k-points): 14 s (1 k-point for the optics, 7 empty bands) and 4.2 min (19 empty bands) on 4 vCPUs (Intel Xeon).", "Together these used 44 vCPU-minutes."]}}